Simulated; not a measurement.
{"formula": "YPt3B", "space_group": "P4mm", "property": "surface energy and work function", "of": {"face": "(1 0 0)", "termination": "half a plane of YPt, with Pt2B at 1.98 Å beneath it as cut"}, "method": {"name": "r²SCAN on a slab", "program": "dft", "known_error": "In our r²SCAN tests, work functions were 0.2 eV too low on average and up to 0.7 (37 faces of 16 crystals), and five elements' mean surface energies within 21% of measurement; compounds' are untested."}, "notes": ["The surface stress is rough: in our test on one face of a metal, it went from 0.8 to 1.9 N/m with the mesh and the thickness.", "The cut leaves half of one plane on each side, and a face that ends in a whole plane can have very different values.", "The cut breaks 30.0 Y–Pt (2.87 to 3.31 Å), 15.0 Pt–Pt (2.80 to 2.83 Å), 10.0 Y–B (3.14 Å) and 5.0 Pt–B (2.21 Å) bonds per nm², for the two new faces together.", "The slab is bare and stoichiometric. A learned potential (PET-OMat) chose its cut and starting positions, from which r²SCAN relaxed it. A reconstruction may have been missed, and no other thickness was tried.", "The values leave out spin–orbit coupling."], "structure": {"cell": {"a": 3.957, "c": 5.049}, "sites": [["Y", "1a", 0, 0, 0], ["Pt", "1b", 0.5, 0.5, 0.1251], ["Pt", "2c", 0.5, 0, 0.5245], ["B", "1b", 0.5, 0.5, 0.7179]], "relaxed_in": "r²SCAN", "starting_structure": "a guess, made by putting other elements into another crystal's structure, and relaxing or resizing it with learned potentials", "slab": {"atoms": 40, "thickness_A": 15.8, "surface_cell": {"a": 3.96, "b": 10.1, "gamma": 90.0}}}, "values": {"surface_energy_J_per_m2": 1.96, "work_function_eV": 3.53, "tensile_surface_stress_averaged_over_directions_N_per_m": 1.7, "outer_atoms_move_out_from_slab_middle_A": {"Y": -0.2, "Pt": -0.16}}, "ground_state": {"method": "r²SCAN", "program": "dft", "energy_above_hull_meV_per_atom": 0, "magnetic_order": "none"}, "notes_on_the_results": {"notes": ["Another cut of this face gives 1.91 J/m², as the mean of its two sides."]}, "run_times": {"this_property": ["The learned potential PET-OMat, first guess at the structure, which DFT may not use (5 atoms): 15 s on 4 vCPUs (Intel Xeon).", "The learned potential PET-OMat, screening and relaxations of candidate slabs, 3 runs (at most 112 atoms): from 30 s (1 face) to 1.9 min (12 faces) on 16 vCPUs (Intel Xeon), summing to 3.0 min.", "r²SCAN relaxation in a fixed cell, 5 runs (cell with vacuum): from 8 s (15 atoms, 100 k-points, 5 steps) to 3.6 min (50 atoms, 30 k-points, 8 steps) on 16 vCPUs, summing to 7.8 min.", "r²SCAN single point, 4 runs: from 69 s (5 atoms, 2,618 k-points) to 2.7 min (15 atoms, 196 k-points, cell with vacuum) on 4 vCPUs (Intel Xeon), summing to 7.1 min.", "r²SCAN single point, 6 runs: from 17 s (10 atoms, 1,428 k-points) to 1.8 min (40 atoms, 84 k-points, cell with vacuum) on 16 vCPUs, summing to 6.8 min.", "Together these used 5.2 vCPU-hours.", "These runs were for 5 cuts of its faces together."]}}